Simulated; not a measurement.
{"property": "XPS core-level shifts at a defect", "host": "quartz-type GeO₂", "formula": "GeO2", "space_group": "P3_121", "defect": "F on a site of O next to Si on a site of Ge", "symbol": "F_O–Si_Ge(+1)", "charge": 1, "series": ["Core-level shifts of F in quartz-type GeO₂", "Core-level shifts of Si in quartz-type GeO₂", "Core-level shifts of the host's atoms around a guest on a site of O next to Si on a site of Ge in quartz-type GeO₂"], "method": "Every value is calculated by DFT, and not measured, in the plane-wave PAW program VASP 6.6.1. The cell has 126 sites, on a lattice from r²SCAN in our DFT code, with one mean-value k-point, a cutoff of 410 eV, a finer grid for the density than usual and the PAW files F, Ge_d_GW, O and Si_GW. The start is the lowest state of this charge in an earlier search of many sites, shapes and spins, in r²SCAN and HSE06. Its relaxation is in the meta-GGA r²SCAN, as a closed shell. That state's bonds, charges and core levels are used to choose at most three atoms, within 5.5 Å of the defect. On that structure, r²SCAN, the screened hybrid HSE06 and the GGA PBEsol give each one's binding energy as the difference of two total energies (ΔSCF), without and with a whole core hole. Its electron leaves the cell, the valence electrons relax, and the atoms and the other core electrons are held. The hole has no spin, and there is no spin–orbit coupling. Such an energy holds a constant of the PAW file, so only its shift is given, from a reference in the same supercell. Our own code aligns each cell with the perfect one by its far atoms' core levels, and takes out the potential of a charged defect's images, as Kumagai and Oba's point charges (Phys. Rev. B 89, 195205) in the crystal's calculated static permittivity. Bader charges are from critic2, with the smooth valence density summed in the whole density's basins, so they can differ from all-electron ones. The warm-ups start from neutral atoms' density, which in a charged cell draws a harmless warning from VASP's mixer (BRMIX).", "definitions": "A positive shift is to a higher binding energy. It's that between two peaks of one sample, with one Fermi level, in the limit of few defects. A defect that moves the Fermi level also moves all the peaks together, which isn't counted. A charged defect's own potential is counted, with no screening by free carriers or by a nearby defect of the other sign. The initial-state part is from the Kohn–Sham core level in the ground state, and the screening part is the rest, which is negative where the electrons screen the hole better than at the reference. The final state is the one that an SCF with a closed shell reached, and there are no satellites, widths or intensities. Few atoms lie beside a dilute defect, so a shift doesn't show that its peak could be seen. A small v is a vacancy.", "lab_check": "This method missed its lab check, whose mark was a mean miss of 25%. On 36 shifts of a host's atom with one or two known bonds changed, r²SCAN's mean miss was 0.63 eV, or 56% of the measured shifts' mean size (59% in HSE06 and 52% in PBEsol). Of the 34 that were measured at 0.3 eV or more, it gave 33 the right sign and 1 almost no shift, but it gave the smaller shift of Si–H in silicon the wrong sign. All are lines of O, C, Si, Ge or As, so no metal's line was checked, and none was measured at a lone defect in a bulk crystal. They are of the same bond at a surface, at an interface or in a film, where its strain, screening and charge differ. Our shift was too large in 13 of the 14 where our defect was charged (mostly O–H), and too small in 15 of the 22 where it was neutral. On 6 shifts between two forms of a guest, mostly in heavily doped or implanted samples, r²SCAN's mean miss was 2.55 eV (89%), with every sign right. Most of that miss is from two shifts in SiO₂ between forms of opposite charge, which it made about 2.5 times too large.", "known_error": "In our tests in r²SCAN, a cell about twice as large moved 35 shifts at 16 charged defects by a mean 0.02 eV (1.5% of their mean size) and at most 0.08, and 12 shifts at 6 neutral ones by a mean 0.04 eV (6%) and at most 0.15, at a deep defect in silicon. A cutoff of 600 eV with harder PAW files for the light elements moved 20 shifts by a mean 0.01 eV (0.7%). Like atoms' core levels in the perfect cells differ by up to 0.04 eV, and mostly by under 0.01, so a shift of under 0.1 eV means little. Searching 61 defects again, with three times the random moves, found a lower state at 7 of their 183 stable charges (4%).", "notes": ["In our tests on a few gas molecules, the frozen core of this PAW file for Si made Si 2p shifts about 10% larger than all-electron ΔSCF's in PySCF with bonds to F or Cl, and about 20% with bonds to O."], "lines": [{"line": "F 1s", "atom": "F1", "which": "the defect's own F", "neighbours_in_r²SCAN": "1 Si at 1.59 Å", "Bader_charge_in_r²SCAN_e": -0.85, "against": "the line of F_O(+1) in the same crystal", "shift_eV": {"r²SCAN": -1.38, "HSE06": -1.45, "PBEsol": -1.28}, "agreement_between_methods": "The three methods agree on the sign. They span 0.17 eV, or 12% of their mean size.", "parts_in_r²SCAN_eV": {"initial_state": -2.27, "screening": 0.89}, "alignment_and_images_included_in_r²SCAN_eV": -0.04, "reference_sites_in_r²SCAN": [{"neighbours": "2 Ge at 1.88 to 1.92 Å", "Bader_charge_e": -0.74}]}, {"line": "Si 2p", "atom": "Si3", "which": "the defect's own Si", "neighbours_in_r²SCAN": "1 F at 1.59 Å and 3 O at 1.62 Å", "Bader_charge_in_r²SCAN_e": 3.25, "against": "the line of Si_Ge(0) in the same crystal", "shift_eV": {"r²SCAN": 0.78, "HSE06": 0.79, "PBEsol": 0.75}, "agreement_between_methods": "The three methods agree on the sign. They span 0.04 eV, or 5% of their mean size.", "parts_in_r²SCAN_eV": {"initial_state": 0.59, "screening": 0.19}, "alignment_and_images_included_in_r²SCAN_eV": 0.49, "reference_sites_in_r²SCAN": [{"neighbours": "4 O at 1.63 Å", "Bader_charge_e": 3.24}]}, {"line": "O 1s", "atom": "O5", "which": "the O whose bonds the defect changes most, or one of several such, which is on or near a site of its own, 1.6 Å from the nearest part of the defect", "neighbours_in_r²SCAN": "1 Si at 1.62 Å and 1 Ge at 1.74 Å", "Bader_charge_in_r²SCAN_e": -1.46, "against": "the line of O in the perfect crystal", "shift_eV": {"r²SCAN": 0.66, "HSE06": 0.64, "PBEsol": 0.63}, "agreement_between_methods": "The three methods agree on the sign. They span 0.03 eV, or 5% of their mean size.", "parts_in_r²SCAN_eV": {"initial_state": 0.2, "screening": 0.46}, "alignment_and_images_included_in_r²SCAN_eV": 0.48, "reference_sites_in_r²SCAN": [{"neighbours": "2 Ge at 1.75 to 1.76 Å", "Bader_charge_e": -1.26}]}], "structure_in_r²SCAN": {"shape": "One F lies on a 2-fold site of O, with 1 Si at 1.59 Å, 8 O at 2.54 to 3.23 Å and 1 Ge at 3.18 Å. One Ge lies between the sites, with 4 O at 1.71 to 1.95 Å. One Si lies on a 4-fold site of Ge, with 1 F at 1.59 Å and 3 O at 1.62 Å. A 4-fold site of Ge is empty, 1.92 Å from the F, 1.27 Å from the Ge and 3.24 Å from the Si.", "largest_force_eV_per_Å": 0.03, "triplet_above_the_closed_shell_at_this_structure_and_k_point_eV": 4.36, "nearest_and_most_shifted_atoms": {"columns": "atom, x, y and z (Å from the defect's middle), Bader charge (e), and initial-state shift (eV; F 1s, Ge 2p, O 1s and Si 2p) from its own site in the perfect crystal, or for one of the defect's own atoms from its reference", "rows": ["F1 -0.361 0.471 0.840 -0.85 -2.27", "Ge2 1.530 -0.537 -1.514 +2.48 +1.33", "Si3 -1.866 0.231 1.308 +3.25 +0.59", "O4 -2.476 1.641 1.813 -1.45 +0.19", "O5 -1.925 -0.805 2.551 -1.46 +0.20", "O6 -2.617 -0.351 -0.006 -1.44 +0.19", "O7 2.528 -0.619 -0.123 -1.27 +0.84", "O8 0.370 -1.812 -1.440 -1.23 +0.88", "O9 0.748 0.900 -2.082 -1.23 +1.00", "O10 2.915 -0.800 -2.865 -1.28 +2.41", "O11 0.503 0.879 3.621 -1.26 +0.37", "Ge12 1.638 2.350 -2.550 +2.52 +0.69", "Ge13 -4.249 -0.147 -0.590 +2.54 +0.39", "Ge14 -3.470 2.136 3.168 +2.54 +0.40", "Ge15 -0.928 -2.120 3.117 +2.54 +0.37", "Ge16 -0.897 -2.152 -2.636 +2.52 +0.55", "Ge17 4.134 -2.163 -2.456 +2.49 +1.14", "Ge18 3.145 0.290 -4.401 +2.49 +1.19", "O19 2.664 1.881 -3.910 -1.25 +0.82"]}, "references": {"F_O(+1)": "One F lies on a 2-fold site of O, with 2 Ge at 1.88 to 1.92 Å.", "Si_Ge(0)": "One Si lies on a 4-fold site of Ge, with 4 O at 1.63 Å."}, "primitive_cell_Å": ["4.9873 0.0000 0.0000", "-2.4936 4.3191 0.0000", "0.0000 0.0000 5.6746"], "supercell_matrix": [[0, 1, -2], [2, -1, 0], [-3, -2, 0]], "nearest_image_Å": 12.4}, "run_times": ["r²SCAN relaxation in VASP, with core levels and a triplet's single point, 3 runs (126 atoms): 1,260 to 1,876 s each on 16 vCPUs (AMD EPYC).", "r²SCAN relaxation of the perfect cell in VASP, with core levels (126 atoms): 855 s on 16 vCPUs (AMD EPYC).", "r²SCAN single point in VASP, and its Bader charges in critic2, 4 runs (126 atoms): 316 to 512 s each on 16 vCPUs (AMD EPYC).", "r²SCAN single points without a core hole and with each, in VASP, from a semilocal warm-up, 4 runs (126 atoms): 389 to 1,331 s each on 16 vCPUs (AMD EPYC, Intel Xeon).", "HSE06 single point without a core hole, in VASP, from a semilocal warm-up, 4 runs (126 atoms): 973 to 1,665 s each on 16 vCPUs (AMD EPYC, Intel Xeon).", "HSE06 single point with a core hole, in VASP, from a semilocal warm-up, 6 runs (126 atoms): 1,089 to 1,854 s each on 16 vCPUs (AMD EPYC, Intel Xeon).", "PBEsol single points without a core hole and with each, in VASP, from a semilocal warm-up, 4 runs (126 atoms): 196 to 445 s each on 16 vCPUs (AMD EPYC, Intel Xeon).", "PBEsol single point without a core hole, in VASP, from a semilocal warm-up (126 atoms): 123 s on 16 vCPUs (AMD EPYC)."]}